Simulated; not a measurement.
{"material": "amorphous La₂Hf₂O₇", "defect": "Zr in place of Hf", "method": "These results are calculated by density functional theory, in the hybrid HSE06 unless a key names another functional. The film is modelled by 6 periodic cells, with no surface, which were chosen from 8 for a low energy and a wide gap. First the learned potential PET-MAD-S 1.6 quenched them from the melt at about 80 K/ps, with springs to keep hot anions from pairing. r²SCAN then aged each by keeping whichever of over 100 local disturbances lowered it, and r²SCAN+rVV10 relaxed it to zero stress. Plain r²SCAN then relaxed its atoms once more. Each site is a random Hf atom of a cell. The film only relaxes about the defect, and isn't melted or annealed with it, so an impurity that was there during growth may be bonded otherwise. Our plane-wave PAW DFT code relaxed each charge at fixed volume and spin, first in r²SCAN (500 eV) from distorted starts and from the neighbouring charges' structures, and then in HSE06 (450 eV) from the best of those, at Γ. Spin–orbit coupling and zero-point motion are left out. Charged cells have Kumagai and Oba's correction, and vertical levels that of Gake et al., both in our own code, with the film's dielectric constants from perturbation theory in r²SCAN, at Γ in one to three of its cells.", "known_error": "In our tests, mostly on vacancies, H and main-group guests in oxides and nitrides, a site's thermodynamic level in HSE06 moved by 0.05 eV in VASP at the same structures (root mean square), by 0.2 in a cell four times as large, and by 0.2 with 60% more starts, which moved a mean of six sites by 0.1. Most hardly moved, and a few by 1 eV or more. Those starts moved HSE06's vertical levels by 0.4 eV, and formation energies in both HSE06 and r²SCAN by 0.2, apart from two sites in Si₃N₄. Where we compared them, HSE06's gaps of such cells lay from about 1.5 eV under measured ones (SiO₂ and AlN) to about 1 over (Nb₂O₅), so whether a level near an edge is in a real film's gap isn't settled.", "check_against_measurements": "In HSE06, eleven vertical levels in amorphous oxides were 0.9 eV from measured absorption, photoemission and detrapping energies (root mean square), which misses our bar of 0.6, though an absorption also has the attraction that these leave out. The error in a change was 1.2 eV, against 2.1 for predicting none. HSE06's thermodynamic levels in two silicate glasses failed against redox potentials in melts: under 80% of pairs were in order, and changes were worse than predicting none. A melt compensates each charge and these cells don't, and the errors follow the defect's charge, by about 1 eV for each unit.", "definitions": "A level is the Fermi level at which two relaxed charges are equal in energy, whatever barrier lies between them. A vertical level keeps the atoms of its first charge, and has no attraction between electron and hole. Each method's edges are its own highest filled and lowest empty levels of the same cell with nothing added. They can be tail states, and they and the film's own traps can lie on the miscoordinated atoms that a fast quench leaves. U is the level at which a charge gains an electron less that at which it loses one. It is given only at sites where every carrier is on or beside the defect, and the spin on the Zr changes in both steps with no bond between anions made or broken, so its mean needn't be the difference of the mean levels. A carrier counts as spread if under about half of it lies in a sphere of 15 atoms' volume. So small a cell can't hold a shallow, hydrogen-like state. A state with no unpaired electron is spin-restricted. Each method has its own state of each charge, which is the lowest that it found, except that one with a spread carrier has to be 0.7 eV lower to count, and one with a carrier trapped elsewhere 0.5 eV. Charges that weren't tried can be lower, as the film itself can trap further carriers. A bond is any contact within 0.45 Å of the covalent radii's sum that no third atom bridges at over 80°. Formation energies have the Fermi level at the method's own valence edge, and exchange atoms with ω-Zr and hcp Hf. They leave out what the glass itself gained, where undoing the defect shows a gain. If the Zr held all the change, its formal valence would be the charge plus 4. An atom's spin or share is that in its Voronoi cell.", "charges_tried": ["+1", "0", "−1"], "site": "3 of 6", "place_angstrom": [6.69, 7.65, 9.82], "bonds_of_the_Hf_that_was_there_in_r2scan": "O at 2.00, O at 2.07, O at 2.08, O at 2.09, O at 2.11, O at 2.14 Å", "the_host_cells_atoms_by_number_of_bonds_in_r2scan": {"Hf": {"5": 3, "6": 16, "7": 1}, "La": {"5": 1, "6": 3, "7": 7, "8": 8, "9": 1}, "O": {"3": 20, "4": 47, "5": 3}}, "structure_before_relaxing_made_from_the_r2scan_host": {"lattice_angstrom": [[11.878, 0.213, 0.035], [0.215, 11.761, 0.107], [0.031, 0.102, 11.601]], "positions_angstrom": {"Hf1": [8.32, 0.22, 1.72], "Hf2": [8.9, 5.42, 9.93], "Hf3": [9.6, 3.2, 1.26], "Hf4": [8.86, 8.99, 3.37], "Hf5": [3.09, 10.81, 6.84], "Hf6": [11.25, 7.83, 5.2], "Hf7": [8.63, 0.11, 5.78], "Hf8": [8.34, 3.37, 7.38], "Hf9": [8.2, 1.29, 10.08], "Hf10": [3.01, 11.13, 1.53], "Hf11": [10.87, 5.51, 7.36], "Hf12": [4.72, 1.98, 1.8], "Hf13": [6.96, 2.97, 3.93], "Hf14": [0.87, 2.73, 1.65], "Hf15": [2.46, 3.64, 7.59], "Hf16": [12.36, 8.85, 8.2], "Hf17": [5.81, 8.55, 2.03], "Hf18": [3.46, 4.99, 1.31], "Hf19": [4.3, 4.86, 4.51], "La20": [11.92, 11.23, 11.11], "La21": [5.7, 1.19, 7.35], "La22": [5.98, 11.13, 4.28], "La23": [7.05, 5.65, 1.49], "La24": [11.6, 6.52, 1.8], "La25": [3.09, 8.28, 11.35], "La26": [5.18, 4.05, 9.68], "La27": [0.02, 12.08, 7.2], "La28": [9.1, 9.24, 11.42], "La29": [11.3, 2.83, 9.51], "La30": [7.27, 6.34, 5.54], "La31": [2.79, 1.07, 9.82], "La32": [2.66, 8.25, 4.17], "La33": [1.42, 5.57, 10.1], "La34": [-1.32, 3.19, 4.52], "La35": [8.71, 8.99, 7.62], "La36": [4.11, 7.35, 7.68], "La37": [5.72, 10.82, 10.55], "La38": [2.62, 1.7, 4.64], "La39": [11.44, -0.19, 3.33], "O40": [7.03, 1.4, 5.2], "O41": [1.76, 3.27, 9.64], "O42": [10.84, 7.6, 7.4], "O43": [2.39, 10.52, -0.37], "O44": [8.33, 1.93, 0.34], "O45": [7.36, 10.03, 2.22], "O46": [9.73, 1.57, 2.54], "O47": [10.02, 0.65, 9.77], "O48": [0.94, 5.0, 7.61], "O49": [10.21, 10.87, 1.39], "O50": [0.65, 0.71, 9.46], "O51": [1.02, 7.27, 0.22], "O52": [3.57, 5.73, 11.05], "O53": [6.6, 7.38, 7.77], "O54": [8.24, 3.83, 5.38], "O55": [6.61, 1.35, 2.47], "O56": [8.28, 1.33, 7.6], "O57": [9.63, 7.95, 1.83], "O58": [4.84, 8.41, 9.79], "O59": [9.13, 5.0, 0.32], "O60": [3.68, 9.11, 6.22], "O61": [1.93, 9.9, 2.62], "O62": [4.82, 9.22, 3.61], "O63": [3.64, 5.18, 8.39], "O64": [3.09, 3.83, 5.69], "O65": [1.45, 10.37, 8.0], "O66": [6.83, 5.65, 10.36], "O67": [10.8, 9.4, 4.0], "O68": [7.43, 9.58, 9.54], "O69": [8.7, 3.3, 9.53], "O70": [5.19, 3.88, 1.0], "O71": [4.59, 9.8, 0.91], "O72": [10.36, 1.11, 5.24], "O73": [10.9, 5.29, 9.55], "O74": [10.77, 5.75, 5.37], "O75": [11.31, 2.68, 0.22], "O76": [8.23, 3.85, 2.61], "O77": [10.13, 10.65, 6.89], "O78": [1.21, 0.68, 1.27], "O79": [7.32, 10.61, 6.35], "O80": [3.87, 0.41, 2.86], "O81": [4.89, 2.86, 3.86], "O82": [4.78, 6.4, 5.62], "O83": [0.61, 7.05, 3.71], "O84": [8.97, 8.03, 5.23], "O85": [11.13, 9.45, 9.7], "O86": [3.12, 5.68, 3.22], "O87": [3.99, 2.48, 8.36], "O88": [1.44, 4.62, 0.89], "O89": [6.41, 3.6, 7.66], "O90": [7.94, 11.42, 11.49], "O91": [1.64, 11.42, 5.45], "O92": [8.78, 5.41, 7.77], "O93": [8.81, 7.41, 9.81], "O94": [6.26, 4.95, 3.9], "O95": [1.96, 7.69, 9.03], "O96": [2.93, 2.95, 2.04], "O97": [4.73, 6.87, 1.54], "O98": [4.23, 11.32, 8.5], "O99": [11.12, 4.16, 2.37], "O100": [0.59, 2.06, 3.55], "O101": [10.52, 3.43, 7.15], "O102": [0.98, 8.34, 6.09], "O103": [6.22, 1.19, 9.64], "O104": [4.39, 12.73, 11.95], "O105": [6.98, 8.09, 11.87], "O106": [1.58, 1.91, 6.97], "O107": [7.24, 7.52, 3.21], "O108": [8.74, 11.14, 3.92], "O109": [4.19, 0.26, 5.72], "Zr110": [6.69, 7.65, 9.82]}}, "gap_in_hse06_ev": 5.34, "gap_in_r2scan_ev": 4.25, "levels": [{"charges": "+1/0", "above_valence_edge_in_hse06_ev": 0.8, "below_conduction_edge_in_hse06_ev": 4.54, "above_valence_edge_in_r2scan_ev": 0.17, "notes_on_hse06": ["Here a carrier lies mainly on the film's atoms beyond the defect's first neighbours at charge +1, in a trap that the film has anyway or that the defect made."]}, {"charges": "0/−1", "above_valence_edge_in_hse06_ev": 4.53, "below_conduction_edge_in_hse06_ev": 0.81, "above_valence_edge_in_r2scan_ev": 3.71}], "vertical_levels": [{"from_charge": "−1", "to_charge": "0", "above_valence_edge_in_hse06_ev": 3.34, "below_conduction_edge_in_hse06_ev": 2.01}], "states_in_hse06": [{"charge": "+1", "unpaired_electrons": 1, "carriers": "some trapped elsewhere in the film", "lowest_of_the_charges_tried_at_fermi_levels": "below 0.80 eV", "formation_energy_in_r2scan_ev": 0.09, "correction_included_in_hse06_ev": 0.01, "bonds_of_the_added_Zr": "O at 2.00, O at 2.09, O at 2.09, O at 2.10, O at 2.12, O at 2.15 Å", "atoms_with_most_spin": [{"atom": "O67", "spin": 0.55, "from_the_added_atom_angstrom": 7.3, "bonds": "Hf at 2.08, Hf at 2.20, La at 2.54 Å"}, {"atom": "O83", "spin": 0.43, "from_the_added_atom_angstrom": 7.8, "bonds": "Hf at 2.04, La at 2.32, La at 2.52 Å"}], "other_minima": [{"uncorrected_energy_over_this_in_hse06_ev": 0.11, "unpaired_electrons": 1}, {"uncorrected_energy_over_this_in_hse06_ev": 0.53, "unpaired_electrons": 1, "carriers": "on or beside the defect"}], "unpaired_electrons_tried_in_either_method": [1], "starts": {"HSE06": 3, "r²SCAN": 8}, "largest_force_ev_per_angstrom": 0.04, "relaxed_positions_of_atoms_that_moved_over_0.15_angstrom": {"La24": [11.53, 6.5, 1.66], "La32": [2.59, 8.42, 4.19], "O67": [10.92, 9.29, 3.89], "O83": [0.43, 7.28, 3.58], "O108": [8.94, 11.06, 3.89]}}, {"charge": "0", "unpaired_electrons": 0, "lowest_of_the_charges_tried_at_fermi_levels": "above 0.80 eV and below 4.53 eV", "formation_energy_in_r2scan_ev": 0.26, "bonds_of_the_added_Zr": "O at 2.00, O at 2.08, O at 2.09, O at 2.09, O at 2.12, O at 2.15 Å", "unpaired_electrons_tried_in_either_method": [0], "starts": {"HSE06": 1, "r²SCAN": 8}, "largest_force_ev_per_angstrom": 0.027}, {"charge": "−1", "unpaired_electrons": 1, "carriers": "on or beside the defect", "lowest_of_the_charges_tried_at_fermi_levels": "above 4.53 eV", "formation_energy_in_r2scan_ev": 3.97, "correction_included_in_hse06_ev": 0.14, "bonds_of_the_added_Zr": "O at 2.05, O at 2.12, O at 2.14, O at 2.16, O at 2.17, O at 2.17 Å", "atoms_with_most_spin": [{"atom": "Zr110", "spin": 0.32}, {"atom": "La26", "spin": 0.19, "from_the_added_atom_angstrom": 3.6, "bonds": "O at 2.28, O at 2.38, O at 2.45, O at 2.45, O at 2.56, O at 3.03 Å"}, {"atom": "La36", "spin": 0.14, "from_the_added_atom_angstrom": 3.2, "bonds": "O at 2.31, O at 2.35, O at 2.36, O at 2.48, O at 2.54, O at 2.60 Å"}], "unpaired_electrons_tried_in_either_method": [1], "starts": {"HSE06": 1, "r²SCAN": 7}, "largest_force_ev_per_angstrom": 0.008, "relaxed_positions_of_atoms_that_moved_over_0.15_angstrom": {"La26": [5.13, 4.28, 9.63], "O53": [6.7, 7.49, 7.66], "O63": [3.49, 5.23, 8.37], "O66": [6.92, 5.58, 10.51], "O106": [1.45, 1.99, 6.89]}}]}